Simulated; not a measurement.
{"material": "amorphous La₀.₇Be₀.₃O₁.₃₅ on SiGe", "family": "amorphous insulators on silicon, germanium and other cubic channels", "design": {"channel": "SiGe", "host": "La", "guest": "Be", "share": 0.3, "nitrogen": 0}, "what": "one periodic stack of amorphous La₀.₇Be₀.₃O₁.₃₅ and SiGe(001), with two interfaces", "formula": "Be15La34Ge44O82Si44", "method": "A stack is periodic, with two abrupt interfaces on SiGe(001), and has no native oxide, interlayer, hydrogen or fixed charge. The insulator has just enough extra anions to take the electrons of the faces' cut bonds. The channel is an unstrained, ordered cell of eight atoms, and not a random alloy. The insulator was melted and quenched between the faces by the learned potential PET-MAD, with every mass set to 25 u, under restraints that keep the channel whole, its back bonds free of anions, the anions apart and the film unpolarised. Then r²SCAN relaxed it for up to about eight steps at one k-point, with the channel's inner planes held, and lined up the two sides by the potentials at their atoms. The insulator's edges are medians over 6 cells of the glass alone, which PET-MAD quenched and r²SCAN relaxed. They are from PBE0 with 1/ε∞ of exact exchange, in one snapshot of PET-MAD's zero-point and 300 K vibrations. The channel's edges are HSE06's at r²SCAN's lattice, with the valence edge raised as spin–orbit coupling raises r²SCAN's. The code is our DFT code, but for the channel's lattice and spin–orbit shift and the glass's ε∞, which are VASP's.", "check_against_measurements": {"summary": "This method failed its check, against internal photoemission from one group on 12 channels and photoemission from seven groups on silicon. Between channels, a change in the insulator's conduction edge over the channel's valence edge was 0.68 eV off (root mean square), where 0.5 was allowed and predicting no change gives 0.70. A change of insulator was 0.69 eV off for electrons, against 0.64, and 0.87 for holes, against 0.92. Without silica, both were about twice as far off as predicting no change. Against internal photoemission, the conduction edges of insulators other than silica lay 0.5 eV too low on silicon, on average, and 0.5 eV too high on germanium. Barriers for holes were 0.7 eV too high on average, and Al₂O₃'s and HfO₂'s on silicon 0.9 to 2.3 eV too high. Nine of the alloy channels weren't compared, SiGe among them. The channel's gap, which the barrier for electrons subtracts, is unchecked, as are the density, the permittivity and the bonds.", "properties": {}}, "caveats": ["The potential feels no long-range field, and it sets where the ions near the interface end up, and so the interface's dipole. Melting eight pairs again in r²SCAN moved their mean barriers by up to 0.7 eV, and the standard errors leave that out.", "A stack has a gap if r²SCAN gives it over 0.3 eV at its one k-point. The others are averaged in, and the mean is unsound if they are the majority.", "By our own rule, a cell is partly crystallised if its cations' strongest Bragg peak is over half a perfect crystal's. Glassy ones have 0.15 to 0.4 of it, and some lie between.", "The hybrid's gaps of these glasses can miss those of real films by about 2 eV either way. Silica's is 9.9 eV against a measured 8.9 (Afanas'ev and Stesmans, 2000)."], "this_stack": {"electron_barrier_ev": 2.441, "hole_barrier_ev": 2.356, "r2scan_gap_at_one_k_point_ev": 1.093}, "mean_of_all_stacks": {"electron_barrier_ev": 2.443, "hole_barrier_ev": 2.351, "percent_with_a_gap": 100.0}, "partly_crystallised": false, "strongest_bragg_peak_of_the_cations": 0.216, "mean_atom_of_the_channel_faces": {"bonds_to_insulator_anions": 2.0, "bonds_to_insulator_cations": 0.0, "bonds_along_the_face": 0.0, "share_with_under_four_bonds": 0.0}, "largest_force_left_ev_angstrom": 0.065, "quench_ps": 14.7, "structure_from_learned_potential": {"lattice_angstrom": [[11.106, 0.0, 0.0], [0.0, 11.106, 0.0], [0.0, 0.0, 31.786]], "sites_fractional": [["Si", 0.0295, 0.024, 0.4373], ["Ge", 0.2342, 0.2408, 0.434], ["Si", 0.9849, 0.4528, 0.4371], ["Ge", 0.2598, 0.7805, 0.4355], ["Si", 0.4877, 0.9697, 0.4389], ["Ge", 0.7508, 0.2747, 0.4359], ["Si", 0.5352, 0.5222, 0.4417], ["Ge", 0.732, 0.7396, 0.4291], ["Si", 0.1152, 0.3655, 0.3887], ["Ge", 0.3919, 0.1262, 0.3964], ["Si", 0.1214, 0.8849, 0.3904], ["Ge", 0.3805, 0.6219, 0.3989], ["Si", 0.6209, 0.3884, 0.3915], ["Ge", 0.8752, 0.1251, 0.3962], ["Si", 0.6092, 0.871, 0.3888], ["Ge", 0.8915, 0.6192, 0.3965], ["Si", 0.9956, 0.2418, 0.3478], ["Ge", 0.254, 0.0085, 0.3498], ["Si", 0.0041, 0.75, 0.3501], ["Ge", 0.2476, 0.5015, 0.3517], ["Si", 0.5051, 0.2533, 0.3502], ["Ge", 0.7457, 0.0001, 0.3507], ["Si", 0.4939, 0.7418, 0.3484], ["Ge", 0.7544, 0.5066, 0.3496], ["Si", 0.1223, 0.125, 0.3057], ["Ge", 0.3778, 0.375, 0.3057], ["Si", 0.1223, 0.625, 0.3057], ["Ge", 0.3778, 0.875, 0.3057], ["Si", 0.6223, 0.125, 0.3057], ["Ge", 0.8778, 0.375, 0.3057], ["Si", 0.6223, 0.625, 0.3057], ["Ge", 0.8778, 0.875, 0.3057], ["Si", 0.0027, 0.0, 0.2621], ["Ge", 0.2472, 0.25, 0.2621], ["Si", 0.0027, 0.5, 0.2621], ["Ge", 0.2472, 0.75, 0.2621], ["Si", 0.5027, 0.0, 0.2621], ["Ge", 0.7472, 0.25, 0.2621], ["Si", 0.5027, 0.5, 0.2621], ["Ge", 0.7472, 0.75, 0.2621], ["Si", 0.1223, 0.375, 0.2184], ["Ge", 0.3778, 0.125, 0.2184], ["Si", 0.1223, 0.875, 0.2184], ["Ge", 0.3778, 0.625, 0.2184], ["Si", 0.6223, 0.375, 0.2184], ["Ge", 0.8778, 0.125, 0.2184], ["Si", 0.6223, 0.875, 0.2184], ["Ge", 0.8778, 0.625, 0.2184], ["Si", 0.0027, 0.25, 0.1747], ["Ge", 0.2472, 0.0, 0.1747], ["Si", 0.0027, 0.75, 0.1747], ["Ge", 0.2472, 0.5, 0.1747], ["Si", 0.5027, 0.25, 0.1747], ["Ge", 0.7472, 0.0, 0.1747], ["Si", 0.5027, 0.75, 0.1747], ["Ge", 0.7472, 0.5, 0.1747], ["Si", 0.1223, 0.125, 0.131], ["Ge", 0.3778, 0.375, 0.131], ["Si", 0.1223, 0.625, 0.131], ["Ge", 0.3778, 0.875, 0.131], ["Si", 0.6223, 0.125, 0.131], ["Ge", 0.8778, 0.375, 0.131], ["Si", 0.6223, 0.625, 0.131], ["Ge", 0.8778, 0.875, 0.131], ["Si", 0.0076, 0.9982, 0.0859], ["Ge", 0.2476, 0.2493, 0.0859], ["Si", 0.0008, 0.5035, 0.0886], ["Ge", 0.2495, 0.7484, 0.0864], ["Si", 0.5032, 0.0025, 0.0877], ["Ge", 0.751, 0.2467, 0.0885], ["Si", 0.504, 0.5013, 0.0864], ["Ge", 0.7493, 0.7477, 0.0857], ["Si", 0.1196, 0.3817, 0.0456], ["Ge", 0.3845, 0.1283, 0.0423], ["Si", 0.1263, 0.8719, 0.041], ["Ge", 0.3874, 0.6315, 0.0414], ["Si", 0.6282, 0.3728, 0.0455], ["Ge", 0.8919, 0.1352, 0.0443], ["Si", 0.6247, 0.88, 0.0443], ["Ge", 0.8864, 0.6264, 0.0416], ["Si", 0.9921, 0.2785, 0.9993], ["Ge", 0.2749, 0.9821, 0.9987], ["Si", 0.0268, 0.7302, 0.9965], ["Ge", 0.2342, 0.517, 0.0022], ["Si", 0.5313, 0.2353, 0.0009], ["Ge", 0.7458, 0.0234, 0.004], ["Si", 0.4953, 0.7766, 0.9982], ["Ge", 0.7728, 0.4747, 0.0013], ["Be", 0.877, 0.7607, 0.7149], ["O", 0.143, 0.1122, 0.4517], ["La", 0.2255, 0.0828, 0.8167], ["O", 0.3915, 0.8704, 0.9801], ["Be", 0.1328, 0.6989, 0.6064], ["O", 0.5787, 0.6645, 0.6574], ["O", 0.9072, 0.9032, 0.8746], ["O", 0.4917, 0.455, 0.4838], ["O", 0.1173, 0.5593, 0.6033], ["O", 0.664, 0.0022, 0.7347], ["O", 0.2451, 0.6291, 0.7274], ["La", 0.4307, 0.6087, 0.8314], ["O", 0.9403, 0.3893, 0.6574], ["La", 0.6589, 0.8697, 0.6753], ["O", 0.1122, 0.7962, 0.5716], ["O", 0.5764, 0.0776, 0.6462], ["O", 0.6303, 0.6293, 0.4572], ["La", 0.6352, 0.2069, 0.7025], ["La", 0.0552, 0.5851, 0.6896], ["O", 0.9634, 0.7763, 0.9545], ["O", 0.8564, 0.9708, 0.783], ["La", 0.3497, 0.7046, 0.666], ["O", 0.6555, 0.2946, 0.7719], ["O", 0.098, 0.0838, 0.5795], ["La", 0.1545, 0.6143, 0.8956], ["O", 0.1395, 0.7471, 0.6513], ["Be", 0.8568, 0.2748, 0.6669], ["O", 0.7528, 0.7789, 0.7421], ["O", 0.3977, 0.1061, 0.8752], ["O", 0.983, 0.7057, 0.7478], ["O", 0.8278, 0.2036, 0.8841], ["O", 0.6312, 0.1176, 0.8331], ["O", 0.1064, 0.0353, 0.6656], ["O", 0.1868, 0.7694, 0.4848], ["O", 0.1362, 0.2111, 0.8716], ["O", 0.4361, 0.8857, 0.679], ["O", 0.0687, 0.4747, 0.4777], ["O", 0.5655, 0.014, 0.4782], ["O", 0.1647, 0.3954, 0.6882], ["Be", 0.0971, 0.2259, 0.5795], ["O", 0.8688, 0.6775, 0.6703], ["O", 0.2201, 0.5153, 0.5337], ["O", 0.6315, 0.8284, 0.597], ["La", 0.2834, 0.2495, 0.9206], ["La", 0.7651, 0.793, 0.9246], ["O", 0.4901, 0.4742, 0.7786], ["O", 0.6573, 0.4591, 0.6908], ["O", 0.2441, 0.0318, 0.9476], ["O", 0.8562, 0.2147, 0.711], ["La", 0.1803, 0.7545, 0.782], ["O", 0.3618, 0.0645, 0.5376], ["O", 0.1095, 0.3371, 0.5517], ["O", 0.5924, 0.9095, 0.8877], ["Be", 0.0381, 0.8638, 0.8647], ["O", 0.7908, 0.9964, 0.9508], ["O", 0.7518, 0.2418, 0.637], ["O", 0.3693, 0.8928, 0.4538], ["O", 0.0554, 0.7425, 0.8427], ["La", 0.835, 0.425, 0.8921], ["O", 0.2781, 0.4592, 0.9529], ["La", 0.0493, 0.6527, 0.5227], ["La", 0.8167, 0.1904, 0.805], ["O", 0.3102, 0.0988, 0.6314], ["La", 0.7728, 0.0277, 0.503], ["Be", 0.6855, 0.6099, 0.8535], ["Be", 0.5569, 0.7006, 0.6078], ["Be", 0.1455, 0.4614, 0.5711], ["O", 0.8875, 0.9037, 0.7013], ["O", 0.2768, 0.2892, 0.7919], ["O", 0.4189, 0.4952, 0.6687], ["La", 0.092, 0.3704, 0.8216], ["La", 0.7256, 0.7163, 0.5367], ["O", 0.4208, 0.0756, 0.7776], ["La", 0.6952, 0.4926, 0.7645], ["La", 0.346, 0.3083, 0.6348], ["O", 0.8738, 0.6091, 0.5623], ["O", 0.7149, 0.5107, 0.9516], ["O", 0.4328, 0.346, 0.5681], ["La", 0.9794, 0.9077, 0.6273], ["O", 0.3625, 0.6687, 0.8991], ["O", 0.6592, 0.0635, 0.5685], ["O", 0.0378, 0.4561, 0.8867], ["La", 0.7836, 0.5252, 0.6285], ["Be", 0.1691, 0.3945, 0.5077], ["O", 0.5699, 0.7179, 0.9603], ["O", 0.1836, 0.9622, 0.7558], ["La", 0.3244, 0.4233, 0.7363], ["Be", 0.5514, 0.5335, 0.6735], ["La", 0.8566, 0.7697, 0.8105], ["O", 0.2231, 0.5641, 0.8224], ["O", 0.6467, 0.6742, 0.8135], ["Be", 0.1658, 0.1063, 0.6282], ["O", 0.6132, 0.5873, 0.5808], ["O", 0.8297, 0.8917, 0.5561], ["Be", 0.7305, 0.9416, 0.5871], ["O", 0.7884, 0.9936, 0.6288], ["O", 0.9858, 0.9796, 0.4831], ["La", 0.3324, 0.0447, 0.7067], ["O", 0.6891, 0.2284, 0.4842], ["O", 0.8853, 0.3663, 0.9803], ["O", 0.3951, 0.3871, 0.8769], ["O", 0.1316, 0.6337, 0.9809], ["La", 0.4718, 0.226, 0.5105], ["O", 0.4155, 0.7223, 0.5948], ["O", 0.6153, 0.5017, 0.8692], ["O", 0.0335, 0.1795, 0.7921], ["La", 0.3679, 0.8957, 0.8968], ["La", 0.1815, 0.9721, 0.5239], ["La", 0.6351, 0.1041, 0.9041], ["Be", 0.7861, 0.9264, 0.7434], ["La", 0.4929, 0.5061, 0.9307], ["O", 0.8615, 0.4036, 0.816], ["La", 0.424, 0.5436, 0.5487], ["O", 0.265, 0.3066, 0.4839], ["O", 0.4114, 0.2465, 0.7], ["La", 0.4768, 0.2717, 0.8191], ["La", 0.0014, 0.0651, 0.7294], ["La", 0.5558, 0.9431, 0.8015], ["O", 0.3767, 0.8247, 0.822], ["Be", 0.7005, 0.1138, 0.6195], ["O", 0.1292, 0.2535, 0.6265], ["O", 0.0665, 0.216, 0.9624], ["O", 0.8681, 0.3772, 0.4522], ["O", 0.1465, 0.9462, 0.8708], ["Be", 0.0724, 0.3413, 0.658], ["O", 0.4897, 0.2881, 0.9559], ["O", 0.8037, 0.6487, 0.8741], ["O", 0.7798, 0.8201, 0.4736], ["La", 0.46, 0.9785, 0.5964], ["O", 0.6285, 0.1304, 0.9872], ["La", 0.9975, 0.0815, 0.9079]]}, "structure_after_r2scan": {"lattice_angstrom": [[11.106, 0.0, 0.0], [0.0, 11.106, 0.0], [0.0, 0.0, 31.786]], "sites_fractional": [["Si", 0.025, 0.0227, 0.4362], ["Ge", 0.2288, 0.2395, 0.435], ["Si", 0.9837, 0.4541, 0.4368], ["Ge", 0.2579, 0.7817, 0.436], ["Si", 0.4861, 0.9694, 0.4362], ["Ge", 0.7527, 0.2741, 0.4356], ["Si", 0.5322, 0.5171, 0.4388], ["Ge", 0.7266, 0.7374, 0.4301], ["Si", 0.1138, 0.365, 0.3889], ["Ge", 0.387, 0.1284, 0.3964], ["Si", 0.1202, 0.883, 0.3906], ["Ge", 0.3757, 0.622, 0.3993], ["Si", 0.6231, 0.3846, 0.3904], ["Ge", 0.8737, 0.1257, 0.3957], ["Si", 0.6103, 0.8685, 0.3878], ["Ge", 0.8896, 0.6224, 0.3977], ["Si", 0.995, 0.2418, 0.3474], ["Ge", 0.2521, 0.0074, 0.3497], ["Si", 0.0029, 0.7497, 0.3499], ["Ge", 0.2469, 0.5002, 0.3513], ["Si", 0.5036, 0.2522, 0.3497], ["Ge", 0.7459, 0.9988, 0.3501], ["Si", 0.4917, 0.7404, 0.3482], ["Ge", 0.7553, 0.5061, 0.3495], ["Si", 0.1223, 0.125, 0.3057], ["Ge", 0.3778, 0.375, 0.3057], ["Si", 0.1223, 0.625, 0.3057], ["Ge", 0.3778, 0.875, 0.3057], ["Si", 0.6223, 0.125, 0.3057], ["Ge", 0.8778, 0.375, 0.3057], ["Si", 0.6223, 0.625, 0.3057], ["Ge", 0.8778, 0.875, 0.3057], ["Si", 0.0027, 0.0, 0.2621], ["Ge", 0.2472, 0.25, 0.2621], ["Si", 0.0027, 0.5, 0.2621], ["Ge", 0.2472, 0.75, 0.2621], ["Si", 0.5027, 0.0, 0.2621], ["Ge", 0.7472, 0.25, 0.2621], ["Si", 0.5027, 0.5, 0.2621], ["Ge", 0.7472, 0.75, 0.2621], ["Si", 0.1223, 0.375, 0.2184], ["Ge", 0.3778, 0.125, 0.2184], ["Si", 0.1223, 0.875, 0.2184], ["Ge", 0.3778, 0.625, 0.2184], ["Si", 0.6223, 0.375, 0.2184], ["Ge", 0.8778, 0.125, 0.2184], ["Si", 0.6223, 0.875, 0.2184], ["Ge", 0.8778, 0.625, 0.2184], ["Si", 0.0027, 0.25, 0.1747], ["Ge", 0.2472, 0.0, 0.1747], ["Si", 0.0027, 0.75, 0.1747], ["Ge", 0.2472, 0.5, 0.1747], ["Si", 0.5027, 0.25, 0.1747], ["Ge", 0.7472, 0.0, 0.1747], ["Si", 0.5027, 0.75, 0.1747], ["Ge", 0.7472, 0.5, 0.1747], ["Si", 0.1223, 0.125, 0.131], ["Ge", 0.3778, 0.375, 0.131], ["Si", 0.1223, 0.625, 0.131], ["Ge", 0.3778, 0.875, 0.131], ["Si", 0.6223, 0.125, 0.131], ["Ge", 0.8778, 0.375, 0.131], ["Si", 0.6223, 0.625, 0.131], ["Ge", 0.8778, 0.875, 0.131], ["Si", 0.0057, 0.9984, 0.0863], ["Ge", 0.2465, 0.2499, 0.0867], ["Si", 0.999, 0.5039, 0.0887], ["Ge", 0.2476, 0.7488, 0.0866], ["Si", 0.5022, 0.0027, 0.0879], ["Ge", 0.7496, 0.2472, 0.0888], ["Si", 0.5023, 0.5013, 0.0869], ["Ge", 0.7485, 0.748, 0.0862], ["Si", 0.1163, 0.3792, 0.0462], ["Ge", 0.3802, 0.1274, 0.0429], ["Si", 0.1219, 0.8703, 0.041], ["Ge", 0.3829, 0.6286, 0.042], ["Si", 0.6241, 0.3716, 0.0458], ["Ge", 0.8884, 0.1335, 0.0444], ["Si", 0.6219, 0.8772, 0.0446], ["Ge", 0.8812, 0.6248, 0.0415], ["Si", 0.9879, 0.2775, 0.9999], ["Ge", 0.2721, 0.9794, 0.0001], ["Si", 0.0218, 0.7275, 0.9964], ["Ge", 0.2288, 0.5145, 0.003], ["Si", 0.5264, 0.2331, 0.0016], ["Ge", 0.7409, 0.0217, 0.0048], ["Si", 0.4902, 0.773, 0.9994], ["Ge", 0.7676, 0.4724, 0.0014], ["Be", 0.8625, 0.7494, 0.7151], ["O", 0.1401, 0.1079, 0.4507], ["La", 0.2115, 0.0722, 0.8179], ["O", 0.3864, 0.8668, 0.9818], ["Be", 0.1163, 0.7098, 0.6073], ["O", 0.5594, 0.6465, 0.6546], ["O", 0.8916, 0.9018, 0.8742], ["O", 0.487, 0.4426, 0.479], ["O", 0.1184, 0.5694, 0.6036], ["O", 0.6407, 0.9858, 0.7303], ["O", 0.2352, 0.6226, 0.7242], ["La", 0.4167, 0.5995, 0.8311], ["O", 0.9332, 0.3759, 0.6523], ["La", 0.6484, 0.8376, 0.6751], ["O", 0.0966, 0.805, 0.5719], ["O", 0.5356, 0.1247, 0.6349], ["O", 0.6262, 0.6237, 0.4558], ["La", 0.6287, 0.1904, 0.7013], ["La", 0.0402, 0.5822, 0.6876], ["O", 0.9587, 0.7701, 0.9537], ["O", 0.8269, 0.9655, 0.7822], ["La", 0.3339, 0.6897, 0.6607], ["O", 0.6424, 0.2824, 0.7699], ["O", 0.0794, 0.095, 0.5821], ["La", 0.1399, 0.6137, 0.8945], ["O", 0.1205, 0.7565, 0.652], ["Be", 0.8469, 0.265, 0.6624], ["O", 0.7376, 0.7676, 0.7418], ["O", 0.3851, 0.0987, 0.8755], ["O", 0.9696, 0.699, 0.7468], ["O", 0.8117, 0.2032, 0.8849], ["O", 0.6162, 0.1089, 0.8339], ["O", 0.0808, 0.0469, 0.6667], ["O", 0.1843, 0.7739, 0.4852], ["O", 0.1234, 0.206, 0.8722], ["O", 0.4275, 0.8736, 0.6741], ["O", 0.0673, 0.4727, 0.4777], ["O", 0.5623, 0.018, 0.4752], ["O", 0.1226, 0.388, 0.7008], ["Be", 0.0914, 0.2366, 0.5837], ["O", 0.8445, 0.6624, 0.6715], ["O", 0.2189, 0.5107, 0.5346], ["O", 0.6211, 0.8194, 0.5963], ["La", 0.2744, 0.2435, 0.9204], ["La", 0.7536, 0.7909, 0.9249], ["O", 0.475, 0.4656, 0.7778], ["O", 0.6389, 0.4431, 0.6892], ["O", 0.2418, 0.0294, 0.9492], ["O", 0.8438, 0.2037, 0.7063], ["La", 0.168, 0.7438, 0.7805], ["O", 0.3512, 0.0578, 0.5376], ["O", 0.0985, 0.3433, 0.5539], ["O", 0.5791, 0.9046, 0.8913], ["Be", 0.0227, 0.8608, 0.8651], ["O", 0.7844, 0.9936, 0.9519], ["O", 0.7406, 0.2445, 0.6318], ["O", 0.3747, 0.8859, 0.4521], ["O", 0.0408, 0.7426, 0.8412], ["La", 0.8208, 0.426, 0.8906], ["O", 0.2722, 0.4519, 0.9547], ["La", 0.0521, 0.6492, 0.524], ["La", 0.8006, 0.1844, 0.8074], ["O", 0.2905, 0.0731, 0.6311], ["La", 0.7665, 0.0256, 0.5041], ["Be", 0.6692, 0.6132, 0.8531], ["Be", 0.5461, 0.6896, 0.605], ["Be", 0.1449, 0.4642, 0.5737], ["O", 0.8699, 0.8934, 0.7004], ["O", 0.2611, 0.2798, 0.7922], ["O", 0.401, 0.4759, 0.6645], ["La", 0.0806, 0.3631, 0.8211], ["La", 0.7283, 0.7138, 0.5389], ["O", 0.4058, 0.0621, 0.7783], ["La", 0.6781, 0.4817, 0.7636], ["La", 0.3752, 0.2731, 0.6307], ["O", 0.8745, 0.604, 0.5627], ["O", 0.7069, 0.5066, 0.9521], ["O", 0.4401, 0.3391, 0.5639], ["La", 0.958, 0.9183, 0.628], ["O", 0.349, 0.6622, 0.8997], ["O", 0.643, 0.0579, 0.5657], ["O", 0.0241, 0.455, 0.8855], ["La", 0.7699, 0.5018, 0.6267], ["Be", 0.1628, 0.3922, 0.5095], ["O", 0.5619, 0.7127, 0.9613], ["O", 0.167, 0.9536, 0.756], ["La", 0.309, 0.4093, 0.7328], ["Be", 0.5334, 0.5157, 0.6708], ["La", 0.843, 0.7651, 0.8099], ["O", 0.2066, 0.5591, 0.8227], ["O", 0.6277, 0.6793, 0.8139], ["Be", 0.1526, 0.1084, 0.63], ["O", 0.6101, 0.5809, 0.5783], ["O", 0.8232, 0.8975, 0.5607], ["Be", 0.7121, 0.9413, 0.5884], ["O", 0.7473, 0.9967, 0.6324], ["O", 0.9768, 0.9813, 0.4819], ["La", 0.319, 0.0292, 0.7072], ["O", 0.6928, 0.2254, 0.4836], ["O", 0.8814, 0.3658, 0.9814], ["O", 0.3865, 0.3796, 0.8769], ["O", 0.1273, 0.6311, 0.9818], ["La", 0.4725, 0.2138, 0.5089], ["O", 0.4081, 0.7114, 0.5906], ["O", 0.6011, 0.5045, 0.8693], ["O", 0.0149, 0.168, 0.7943], ["La", 0.3571, 0.8875, 0.8979], ["La", 0.1637, 0.9785, 0.5273], ["La", 0.6206, 0.1008, 0.9049], ["Be", 0.7649, 0.9165, 0.7417], ["La", 0.4818, 0.5019, 0.9309], ["O", 0.8417, 0.401, 0.815], ["La", 0.4249, 0.5349, 0.5441], ["O", 0.2555, 0.3006, 0.4855], ["O", 0.3963, 0.2296, 0.7025], ["La", 0.4609, 0.2608, 0.817], ["La", 0.9835, 0.0565, 0.7315], ["La", 0.5435, 0.9321, 0.8024], ["O", 0.3628, 0.8182, 0.8227], ["Be", 0.6731, 0.1232, 0.6148], ["O", 0.1424, 0.261, 0.6293], ["O", 0.0599, 0.2132, 0.9628], ["O", 0.8657, 0.3807, 0.4517], ["O", 0.1318, 0.9401, 0.8742], ["Be", 0.0651, 0.3322, 0.662], ["O", 0.4841, 0.282, 0.9562], ["O", 0.7894, 0.6484, 0.8734], ["O", 0.7686, 0.8191, 0.475], ["La", 0.4451, 0.9656, 0.5958], ["O", 0.6242, 0.1284, 0.989], ["La", 0.984, 0.0793, 0.9085]]}, "definitions": "The barrier for holes is the channel's valence edge less the insulator's, and that for electrons is the insulator's conduction edge less the channel's. By our own rule, the glass's valence edge passes over one filled level for every 20 anions, which in oxides usually puts it 0.2 to 0.7 eV under the highest, and with nitrogen can put it further. Its conduction edge passes over up to as many empty levels that are spread over fewer than ten atoms.", "run_times": ["r²SCAN and HSE06 on the channel's crystal in our DFT code (8 atoms): 40 s on 16 vCPUs (AMD EPYC).", "melt, quench and vibrations of the glass with PET-MAD, 6 runs (101 atoms): 2,463 to 2,629 s each on 4 vCPUs (AMD EPYC).", "r²SCAN relaxation of the glass in our DFT code, 6 runs (101 atoms): 337 to 591 s each on 16 vCPUs (AMD EPYC, Intel Xeon).", "levels of the glass in our DFT code, once with HSE06 and twice with dielectric-dependent PBE0, 6 runs (101 atoms): 236 to 787 s each on 16 vCPUs (AMD EPYC, Intel Xeon).", "melt and quench of the insulator on the channel with PET-MAD, 10 runs (219 atoms): 1,237 to 3,216 s each on 16 vCPUs (AMD EPYC).", "r²SCAN relaxation of the stack in our DFT code, 10 runs (219 atoms): 175 to 739 s each on 16 vCPUs (AMD EPYC, Intel Xeon)."]}